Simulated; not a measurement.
{"formula": "Ca2InGaS5", "space_group": "Cmc2_1", "property": "Pockels effect", "method": {"name": "r²SCAN perturbation theory for χ⁽²⁾, the Raman tensors, the Born charges and the vibrations at Γ, in a clamped cell at 0 K and at low optical frequency", "program": "The DFT code, with our own scripts for combining those by Veithen, Gonze and Ghosez's formula", "known_error": "In our tests on ten bulk crystals with gaps over 1.5 eV in r²SCAN, a main entry was typically 16% from the measured one and 0.6 to 1.3 times it, but three or four times off against films of AlN and GaN, and other entries were rougher."}, "notes": ["r is in Voigt's notation, with x, y and z along a, b and c. Symmetry gives the entries that aren't listed, and all change sign in the inverted crystal.", "Each largest value is over all polarisations of the light and directions of the field. The field's sense, which isn't given, is the one that makes r positive, and its parts' signs follow that.", "A field E changes the refractive index n by −n³rE/2.", "The remaining notes are on the crystal's structure and ground state.", "The gap in r²SCAN is typically 20 to 30% too narrow, by our tests."], "values": {"largest_r_pm_per_V": 2.12, "largest_n3r_pm_per_V": 28.2, "largest_n3r_over_the_permittivity_along_the_field_pm_per_V": 1.56, "of_the_largest_r": {"light_polarised": "along b", "field": "along c", "electrons_part_pm_per_V": -0.21, "ions_part_pm_per_V": 2.33, "clamped_permittivity_along_the_field": 18.0, "vibrations_that_give_most": [{"frequency_cm-1": 48, "part_pm_per_V": 1.22, "kinetic_energy": "43% on In, 28% on S, 16% on Ga and 13% on Ca"}, {"frequency_cm-1": 97, "part_pm_per_V": 0.59, "kinetic_energy": "51% on S and 33% on Ca"}, {"frequency_cm-1": 115, "part_pm_per_V": 0.42, "kinetic_energy": "37% on In, 30% on S, 22% on Ca and 12% on Ga"}]}, "r_pm_per_V": {"r23": 2.12, "r13": 1.75, "r51": 0.56, "r42": -0.34, "r33": 0.34}, "electrons_parts_pm_per_V": {"r23": -0.21, "r13": 0.85, "r51": 0.88, "r42": -0.21, "r33": 0.38}, "ions_parts_pm_per_V": {"r23": 2.33, "r13": 0.9, "r51": -0.33, "r42": -0.14, "r33": -0.04}, "refractive_indices_for_light_polarised": {"along a": 2.445, "along b": 2.37, "along c": 2.398}}, "structure": {"cell": {"a": 3.775, "b": 17.378, "c": 11.868}, "sites": [["Ca", "4a", 0, 0.1084, 0], ["Ca", "4a", 0, 0.1234, 0.3584], ["In", "4a", 0, 0.2175, 0.6403], ["Ga", "4a", 0, 0.4418, 0.2315], ["S", "4a", 0, 0.0451, 0.6221], ["S", "4a", 0, 0.2829, 0.9905], ["S", "4a", 0, 0.3153, 0.2895], ["S", "4a", 0, 0.3603, 0.6723], ["S", "4a", 0, 0.5006, 0.3976]], "relaxed_in": "r²SCAN", "starting_structure": "a calculated one from the Alexandria database"}, "ground_state": {"method": "r²SCAN", "program": "dft", "energy_above_hull_meV_per_atom": 37, "magnetic_order": "none"}, "notes_on_the_results": {"notes": ["The electrons' response keeps r²SCAN's own gap, which is about 2.3 eV on its k-mesh, though a mesh can miss the band edges. The cell is clamped, as above its acoustic resonances, so the part that a piezoelectric strain adds is left out.", "An assumed error of 0.06 eV/Å² in the force constants could change the largest r by about 0.21 pm/V.", "The product n³r is largest for about the same light and field as r.", "The ratio of n³r to the clamped permittivity along the field is largest for about the same light and field as r."]}, "run_times": {"this_property": ["r²SCAN DFPT Raman tensors and χ⁽²⁾ with their ground state (18 atoms, 24 k-points, 162-point k-mesh for the density and further k-points of its own for the field's response): 3.1 min on 16 vCPUs (AMD EPYC).", "r²SCAN DFPT Γ-point phonons, permittivity and Born charges with their ground state (18 atoms, 81 k-points, further k-points of its own for the field's response): 1.9 min on 16 vCPUs (Intel Xeon).", "Together these used 80 vCPU-minutes."]}}